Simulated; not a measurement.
{"material": "amorphous Sn₅₉In₃₆Zn₅ oxide", "family": "amorphous oxide semiconductors", "design": {"base": "Sn", "second": "In", "second_percent": 36, "third": "Zn", "third_percent": 5, "fourth": null, "fourth_percent": 0}, "nominal_atomic_percent": {"In": 13.0, "O": 63.9, "Sn": 21.3, "Zn": 1.81}, "method": "One cell of this glass, which learned potentials quenched from the melt and DFT then relaxed. One cell's values scatter about the glass's. Springs kept the hot anions from pairing. So fast a quench leaves more disorder than a real glass has, and the composition may really crystallise or unmix. VASP then calculated the cells in r²SCAN+rVV10 at one k-point, without spin. A cell counts as relaxed if no force is over 0.15 eV/Å. A learned potential proposes how the ions follow a strain or a field, and directions in which it slides are pinned. That can leave one cell's modulus a fifth too high. The moduli are Voigt's averages, an upper bound. Neighbours are counted within 1.32 times the cation's usual distance to its three nearest anions, and their means are over the cations. The mean bond length averages each kind of bond's median. The formation energy is from the elements' crystals and molecules, whose runs had their own cutoff and k-meshes, with no correction. The electrons' responses are plain r²SCAN's. The spectrum is of independent electrons on a finer mesh, with the empty bands raised by HSE06's shift. Tauc's line is fitted where α is 30,000 to 200,000 per cm, and no gap is given where it ends well below the cells' lowest transitions. The index is at 633 nm, from ε∞ in a finite field, with that spectrum's dispersion.", "check_against_measurements": {"summary": "Against measurements on dense films and bulk glasses of oxides and oxynitrides, this method's mean error, and its root-mean-square error in a change, were: density 1% low and 5% (45 cases); Young's modulus 18% low and 21% (29 cases); index 1% high and 3% (34 cases); dielectric constant κ 3% low and 37% (76 cases); Tauc gap 13% low and 23% (31 cases, and 1 with no value). Over amorphous materials of all sorts, they were 1% high and 2% for 50 bond lengths, and 1% high and 13% for 53 coordination numbers. No formation energy or thermal conductivity was compared.", "properties": {"density": {"bar": "met", "least_change_taken_as_resolved": "12%"}, "Young's modulus": {"bar": "missed, with an error in a change of 21% (23% among films), against a bar of 11% and 64% for predicting no change", "least_change_taken_as_resolved": "26%"}, "refractive index": {"bar": "missed, with an error in a change of 4.1% among films, against a bar of 3.5% and 19% for predicting no change", "least_change_taken_as_resolved": "7%"}, "dielectric constant κ": {"bar": "missed, with an error in a change of 37% (45% among films), against a bar of 15% and 90% for predicting no change", "least_change_taken_as_resolved": "57%"}, "mean bond length": {"bar": "missed, with an error in a change of 2.7% among films, against a bar of 2% and 22% for predicting no change", "least_change_taken_as_resolved": "4%"}, "mean coordination number": {"bar": "missed, with an error in a change of 13% (15% among films), against a bar of 10% and 69% for predicting no change", "least_change_taken_as_resolved": "17%"}}}, "atoms_in_the_cell": {"In": 14, "O": 65, "Sn": 21, "Zn": 2}, "density_g_per_cm3": 6.599, "youngs_modulus_gpa": 117.898, "mean_coordination": 5.622, "mean_bond_length_angstrom": 2.092, "formation_energy_ev_per_atom": -1.749, "bulk_modulus_gpa": 109.409, "shear_modulus_gpa": 44.645, "failures": [], "structure_from_the_learned_potential": {"cubic_cell_side_angstrom": 11.017, "positions_angstrom": {"In": [[6.693, 4.23, 7.896], [1.115, 8.944, 8.299], [1.937, 4.687, 3.482], [5.475, 9.994, 9.541], [4.643, 7.197, 2.64], [9.587, 6.099, 9.047], [4.409, 6.676, 5.906], [3.854, 6.884, 8.996], [3.802, 3.445, 7.174], [8.535, 9.298, 8.217], [4.433, 4.573, 0.518], [10.2, 3.005, 5.055], [1.73, 3.485, 9.4], [10.51, 2.914, 0.831]], "O": [[4.462, 8.795, 4.708], [2.105, 4.481, 7.665], [7.57, 10.911, 1.771], [0.486, 10.159, 6.752], [4.799, 5.349, 7.719], [8.908, 10.203, 6.357], [8.335, 1.989, 4.983], [5.546, 8.005, 9.905], [2.675, 5.091, 10.436], [6.54, 0.545, 10.215], [5.386, 0.788, 5.904], [8.531, 4.208, 8.861], [1.988, 7.166, 7.848], [9.207, 0.211, 9.049], [8.734, 2.159, 10.775], [1.786, 0.104, 1.824], [7.392, 5.716, 2.862], [0.865, 8.377, 1.189], [8.095, 6.273, 10.531], [10.289, 8.446, 9.173], [8.083, 9.11, 10.525], [3.516, 3.28, 3.227], [0.817, 4.246, 5.143], [2.844, 10.613, 5.718], [2.033, 1.947, 10.847], [1.171, 3.059, 2.069], [2.898, 2.235, 5.764], [5.349, 3.539, 5.664], [3.871, 0.648, 3.193], [6.321, 2.705, 3.34], [6.545, 10.126, 7.543], [1.515, 10.198, 9.879], [6.323, 8.446, 2.068], [10.468, 2.106, 6.934], [8.676, 7.94, 4.569], [10.337, 5.363, 7.222], [8.374, 7.276, 7.642], [2.791, 7.715, 10.616], [0.935, 9.633, 3.87], [7.038, 10.713, 4.29], [5.459, 6.24, 0.957], [2.575, 6.159, 5.11], [0.38, 5.845, 2.378], [0.411, 1.246, 4.49], [3.37, 8.815, 2.228], [10.78, 3.333, 9.794], [10.863, 7.446, 5.851], [8.962, 7.785, 1.777], [3.849, 10.418, 8.273], [3.928, 10.743, 10.955], [7.328, 5.234, 6.087], [7.52, 2.121, 7.644], [3.034, 5.812, 2.001], [9.506, 10.217, 3.641], [10.14, 10.45, 0.832], [9.118, 4.339, 1.282], [5.161, 5.931, 4.184], [4.542, 2.571, 0.861], [9.348, 4.961, 4.425], [6.074, 4.043, 10.072], [1.645, 1.556, 8.17], [4.081, 2.345, 8.94], [10.826, 6.454, 10.731], [4.61, 8.081, 7.325], [9.691, 1.73, 2.482]], "Sn": [[4.512, 2.057, 4.505], [9.368, 2.279, 8.657], [2.445, 9.499, 0.55], [9.368, 5.831, 2.539], [10.125, 8.465, 0.201], [1.153, 5.807, 6.478], [10.388, 9.297, 5.246], [1.301, 1.005, 6.301], [2.865, 0.711, 9.463], [10.994, 0.137, 2.716], [7.826, 9.173, 3.144], [6.644, 4.564, 4.295], [4.654, 9.934, 6.475], [7.789, 1.295, 3.175], [6.867, 7.523, 0.317], [2.854, 1.932, 1.747], [7.427, 0.598, 6.268], [8.389, 0.184, 10.934], [1.566, 6.424, 0.713], [2.957, 9.93, 3.831], [9.02, 6.395, 5.937]], "Zn": [[7.847, 4.286, 10.848], [5.586, 2.159, 10.244]]}}, "structure_relaxed_by_dft": {"cubic_cell_side_angstrom": 10.987, "positions_angstrom": {"In": [[6.668, 4.22, 7.865], [1.133, 8.924, 8.285], [1.948, 4.68, 3.475], [5.458, 9.949, 9.522], [4.638, 7.171, 2.639], [9.57, 6.071, 9.025], [4.404, 6.651, 5.888], [3.831, 6.837, 8.974], [3.79, 3.431, 7.146], [8.52, 9.278, 8.2], [4.423, 4.547, 0.519], [10.171, 3.005, 5.034], [1.723, 3.486, 9.371], [10.487, 2.92, 0.838]], "O": [[4.48, 8.763, 4.695], [2.096, 4.471, 7.63], [7.547, 10.881, 1.763], [0.495, 10.128, 6.734], [4.787, 5.323, 7.696], [8.903, 10.2, 6.345], [8.298, 1.999, 4.971], [5.524, 7.959, 9.871], [2.679, 5.09, 10.397], [6.532, 0.53, 10.168], [5.363, 0.788, 5.896], [8.5, 4.205, 8.83], [1.966, 7.128, 7.838], [9.197, 0.222, 9.027], [8.7, 2.166, 10.752], [1.787, 0.105, 1.816], [7.356, 5.739, 2.86], [0.863, 8.36, 1.192], [8.098, 6.256, 10.526], [10.275, 8.428, 9.152], [8.055, 9.087, 10.494], [3.533, 3.281, 3.208], [0.816, 4.237, 5.119], [2.84, 10.576, 5.709], [2.031, 1.956, 10.821], [1.18, 3.045, 2.074], [2.88, 2.234, 5.731], [5.361, 3.514, 5.656], [3.867, 0.632, 3.19], [6.31, 2.703, 3.297], [6.53, 10.082, 7.517], [1.507, 10.185, 9.866], [6.292, 8.436, 2.051], [10.432, 2.106, 6.912], [8.603, 7.92, 4.578], [10.297, 5.339, 7.188], [8.356, 7.264, 7.628], [2.782, 7.704, 10.581], [0.939, 9.59, 3.856], [7.007, 10.686, 4.281], [5.449, 6.211, 0.958], [2.561, 6.172, 5.084], [0.372, 5.814, 2.37], [0.396, 1.229, 4.478], [3.361, 8.778, 2.223], [10.744, 3.357, 9.774], [10.829, 7.421, 5.807], [8.947, 7.778, 1.79], [3.829, 10.385, 8.257], [3.928, 10.721, 10.942], [7.286, 5.244, 6.068], [7.489, 2.12, 7.626], [3.033, 5.795, 1.991], [9.48, 10.177, 3.624], [10.119, 10.43, 0.829], [9.068, 4.307, 1.31], [5.126, 5.882, 4.166], [4.544, 2.543, 0.846], [9.307, 4.943, 4.41], [6.046, 4.039, 10.035], [1.629, 1.555, 8.154], [4.08, 2.332, 8.905], [10.805, 6.433, 10.704], [4.574, 8.056, 7.317], [9.664, 1.728, 2.477]], "Sn": [[4.504, 2.05, 4.491], [9.343, 2.285, 8.633], [2.445, 9.475, 0.55], [9.335, 5.823, 2.531], [10.094, 8.443, 0.202], [1.142, 5.797, 6.45], [10.368, 9.28, 5.233], [1.298, 1.005, 6.283], [2.861, 0.716, 9.443], [10.967, 0.136, 2.702], [7.791, 9.144, 3.141], [6.633, 4.548, 4.274], [4.644, 9.902, 6.467], [7.764, 1.289, 3.167], [6.844, 7.495, 0.315], [2.864, 1.918, 1.741], [7.402, 0.6, 6.256], [8.372, 0.188, 10.906], [1.565, 6.412, 0.719], [2.959, 9.887, 3.827], [8.981, 6.382, 5.921]], "Zn": [[7.815, 4.26, 10.827], [5.597, 2.146, 10.198]]}}, "run_times": ["melt and quench on the learned potential PET-MAD-S 1.6 (with VASP's single points, to correct its pressure), 6 runs (97 to 103 atoms): 3,730 to 7,721 s each on 16 vCPUs (AMD EPYC).", "r²SCAN+rVV10 relaxation in VASP, 6 runs (97 to 103 atoms): 652 to 5,503 s each on 16 vCPUs (AMD EPYC, Intel Xeon).", "r²SCAN response to a field in VASP, 4 runs (97 to 103 atoms): 2,102 to 3,347 s each on 16 vCPUs (AMD EPYC).", "r²SCAN+rVV10 force constants in VASP, 4 runs (97 to 103 atoms): 1,274 to 2,189 s each on 16 vCPUs (AMD EPYC).", "r²SCAN+rVV10 elastic constants in VASP, 6 runs (97 to 103 atoms): 2,239 to 3,755 s each on 16 vCPUs (AMD EPYC).", "HSE06 levels in VASP, 4 runs (97 to 103 atoms): 256 to 468 s each on 16 vCPUs (AMD EPYC, Intel Xeon).", "r²SCAN optical spectrum in VASP, 4 runs (97 to 103 atoms): 1,958 to 2,845 s each on 16 vCPUs (AMD EPYC)."]}